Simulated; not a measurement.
{"formula": "NiAl", "space_group": "Pm-3m", "property": "relaxed structure and ground state", "method": {"name": "AM05", "program": "VASP 6.6.1", "in_general": "The crystal is relaxed with density functional theory in VASP, a plane-wave PAW code, using AM05, a GGA functional, with spin. DFT starts from a learned potential's guess (PET-MAD or PET-OMat) where that lies near the starting structure, and from the starting structure too where the guess goes far. A few collinear magnetic orders are tried wherever a moment survives, and the relaxation keeps the starting symmetry unless such an order lowers it. All this is at 0 K, for perfectly ordered crystals, without zero-point energy, spin–orbit coupling, a Hubbard U or long-range dispersion forces. VASP gives the energies, forces and stresses, and our own optimiser moves the atoms and the cell, with the stress corrected for the finite cutoff."}, "values": {"volume_Å3_per_atom": 11.73, "density_g_per_cm3": 6.07, "formation_energy_eV_per_atom": -0.677, "band_gap_eV": 0.0, "magnetic_order": "none"}, "structure": {"cell": {"a": 2.862}, "sites": [["Ni", "1a", 0, 0, 0], ["Al", "1b", 0.5, 0.5, 0.5]], "relaxed_in": "AM05", "starting_structure": "a measured one from the Crystallography Open Database", "before_relaxation": {"space_group": "Pm-3m", "cell": {"a": 2.881}, "sites": [["Ni", "1a", 0, 0, 0], ["Al", "1b", 0.5, 0.5, 0.5]]}}, "measured": ["Measured at an unlisted temperature: a = 2.881 Å (Wyckoff, Crystal Structures, volume 1, 1963; COD 9008802). The relaxed volume is 2.0% smaller."], "notes_on_the_results": {"notes": ["Relaxed NiAl: space group Pm-3m, 2 atoms in the primitive cell, 11.73 Å³ per atom, 6.07 g/cm³", "Neighbours: Ni has 8 Al at 2.48 Å and 6 Ni at 2.86 Å. Al has 8 Ni at 2.48 Å and 6 Al at 2.86 Å.", "Formation energy: −0.677 eV per atom, from ferromagnetic fcc Ni (space group Fm-3m) and fcc Al (space group Fm-3m).", "Magnetism: no moments. No lower state came from starting with parallel spins.", "Band gap (AM05): none, so it is a metal. The density of states at the Fermi level, averaged over about 0.1 eV, is 0.40 per eV per atom."]}, "run_times": {"this_calculation": ["VASP, AM05 single point, 3 runs (2 atoms, light settings): from 11 s (13×13×13 k-mesh) to 14 s (13×13×13 k-mesh, spin-polarised) on 16 vCPUs, summing to 37 s.", "The learned potential PET-OMat, finite-difference Hessian to precondition DFT's relaxation, 2 runs (2 atoms): 9 to 10 s each on 4 vCPUs.", "VASP, AM05 relaxation, 2 runs (2 atoms, 3 steps): 28 s (2,048 k-points) and 37 s (4,394 k-points) on 16 vCPUs (AMD EPYC).", "VASP, AM05 single point with band energies (2 atoms, 2,048 k-points, bands at 176 k-points): 16 s on 16 vCPUs (AMD EPYC).", "Together these used 33 vCPU-minutes."]}}